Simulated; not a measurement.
{"molecule": "SiCl2(OEt)", "what": "The cross section and rate for the ionisation of dichloro(ethoxo)silicon by electrons, with its polarisability, in the gas", "formula": "C2H5Cl2OSi", "ligands": {"OEt": "ethoxo"}, "about": "Each species is calculated as one molecule in vacuum, in its lowest form found. Molecules are chosen to fill series, and some have never been made.", "series": ["The ions of MCl2(OEt), in the gas", "The ions of Si(OEt)X2, in the gas", "The ions of SiCl2X, in the gas", "The ions of SiClₙ(OEt), in the gas", "The ions of SiCl₃₋ₙ(OEt)ₙ, in the gas"], "method": {"structure": "The lowest form found of the neutral, a doublet, from starts that the learned potential OrbMol-v2 proposed. It was relaxed in ωB97X-D3(BJ), in PySCF.", "cross_section": "The binary-encounter-Bethe (BEB) model of Kim and Rudd (Phys. Rev. A 50, 3954), a formula with no fitted constant, on the binding and kinetic energies of Hartree–Fock orbitals from PySCF 2.15.1. Those are in def2-TZVP. The level with the largest share (94%) of the orbital that ωB97X-D3(BJ)'s ion lacks is moved to ωB97M-V's vertical ionisation energy, as is any that lies above that, and the others keep Hartree–Fock's energies, which are often too deep. The rates depend strongly on those levels, so they're rougher than the peak. It's the total over all the ions that a collision gives, but leaves out excitation followed by autoionisation. Orbitals of like energies are listed together. Atoms beyond Ne have that basis uncontracted, and SBKJC core potentials, after Huo and Kim (Chem. Phys. Lett. 319, 576). Ionisation from those cores is left out.", "on_G₀W₀'s_levels": "The same sum, on ωB97X-D3(BJ)'s orbitals in that basis, with their binding energies from PySCF's G₀W₀ (density-fitted, by analytic continuation), and with no level moved. Each estimates a band of the photoelectron spectrum, without spin–orbit coupling, though beyond about 20 eV a real band often breaks up into satellites. Levels that DFT puts deeper than 40 eV only keep DFT's energies, and are marked so. A level's make-up is Löwdin's, in the free atoms' orbitals. Each spin has levels of its own, which only roughly stand for the ion's multiplets.", "dipole_and_polarisability": "ωB97M-V without its VV10 term, in PySCF, with all electrons in x2c-TZVPPall and diffuse functions. The polarisability is the electronic part alone, from the dipole in small static fields."}, "checks_against_measurements": ["On 13 measured peak cross sections of main-group molecules (etchants, CO2 and halides of Si, Ga, Ge and Sn), BEB on Hartree–Fock's levels is off by a mean of 1.54 Å² (20.6%), and it misses the limits that were set beforehand (20% in values, 50% in their differences, and 85% of those with the right sign). Its mean signed error is -9.8%, and its largest is 3.71 Å². Its differences between related molecules are 38% off, and 10 of the 11 that are clearly not zero have the right sign. On those 13, BEB on G₀W₀'s levels is off by 22.7%, and misses the limits too. On 7 more (alcohols, oxides of nitrogen and C2H2), which are too few to judge, the two are off by 12.5% and 20.6%, or 16.1% and 19.5% with a rough value for SiMe4.", "The rates, and the cross sections away from the peak, aren't checked.", "On 240 measured photoelectron bands up to 20 eV, of 50 small closed-shell molecules with no metal (matched in order), G₀W₀ is off by a mean of 0.24 eV (1.6%) and at most 1.0 eV, which passes the limit of 3% that was set beforehand. On 58 measured first bands of closed shells, many with heavy atoms, G₀W₀ is off by a mean of 0.15 eV (1.3%) and at most 0.5 eV, which passes the limit of 3% that was set beforehand. Radicals' aren't checked.", "On 16 measured polarisabilities (of hydrides, halides, three metallocenes and OsO4), ωB97M-V is off by a mean of 0.31 Å³ (3.6%), which passes the limit of 6% that was set beforehand, as do its trends. It had no case like this one, so this counts as unchecked."], "vertical_ionisation_energy_eV": {"ωB97M-V": 8.38, "PBE0-D3(BJ)": 8.53, "r²SCAN-D4": 8.48, "B2GP-PLYP-D3(BJ)": 8.45, "CCSD(T)": 8.47}, "Hartree–Fock_orbitals_[binding_eV,kinetic_eV,electrons]": [[9.7, 24.8, 1, "moved to the ionisation energy"], [12.5, 25.2, 2], [12.7, 35.3, 2], [12.9, 33.5, 2], [13.3, 37.6, 2], [13.4, 26.3, 2], [13.7, 27.4, 1], [14.4, 26.6, 2], [14.9, 29.5, 2], [15.1, 28.4, 1], [15.5, 32.2, 2], [16.5, 32.9, 1], [16.9, 37.3, 1], [17.1, 32.9, 1], [17.7, 32.4, 1], [18.1, 33.3, 2], [19.6, 34.5, 2], [23.7, 38.4, 2], [28.1, 39.1, 2], [29.7, 14.9, 2], [30.4, 14.0, 2], [37.5, 68.3, 2], [306.6, 436.0, 4], [559.9, 794.4, 2]], "BEB_cross_section_Å²": {"10 eV": 0.195, "12 eV": 0.424, "15 eV": 1.53, "20 eV": 4.82, "30 eV": 9.79, "50 eV": 14.1, "70 eV": 15.0, "100 eV": 14.7, "200 eV": 11.7, "500 eV": 6.84, "1000 eV": 4.14}, "its_peak": {"eV": 76, "Å²": 15.1}, "BEB_rate_coefficient_for_Maxwellian_electrons_m³_per_s": {"kT = 2 eV": {"value": 3.1e-16, "with_the_methods'_highest_and_lowest_ionisation_energies": [3e-16, 3.1e-16]}, "kT = 3 eV": {"value": 2.5e-15, "with_the_methods'_highest_and_lowest_ionisation_energies": [2.4e-15, 2.5e-15]}, "kT = 5 eV": {"value": 1.7e-14, "with_the_methods'_highest_and_lowest_ionisation_energies": [1.7e-14, 1.7e-14]}, "kT = 10 eV": {"value": 9.7e-14, "with_the_methods'_highest_and_lowest_ionisation_energies": [9.6e-14, 9.7e-14]}}, "on_G₀W₀'s_levels": {"G₀W₀_levels_[binding_eV,kinetic_eV,electrons,make-up]": [[8.8, 26.4, 1, "30% Si 3p, 27% Cl 3p"], [11.7, 46.7, 2, "48% O 2p, 26% Cl 3p"], [11.8, 30.2, 2, "82% Cl 3p"], [12.1, 33.0, 3, "65% Cl 3p"], [12.4, 33.8, 1, "51% Cl 3p"], [12.7, 25.1, 2, "82% Cl 3p"], [12.9, 24.8, 1, "69% Cl 3p"], [13.3, 25.4, 1, "56% Cl 3p"], [13.8, 29.7, 1, "36% Cl 3p, 27% C 2p"], [14.1, 30.5, 2, "40% C 2p, 28% H 1s"], [14.3, 30.4, 1, "42% C 2p, 29% H 1s"], [14.4, 28.3, 2, "46% Cl 3p"], [15.4, 38.1, 2, "35% C 2p, 30% O 2p"], [15.9, 28.5, 1, "30% Cl 3p, 27% C 2p"], [16.2, 29.7, 1, "26% C 2p, 26% Cl 3p"], [16.8, 31.4, 2, "48% C 2p, 20% O 2p"], [17.9, 33.3, 2, "25% C 2p, 24% O 2p"], [21.4, 39.4, 2, "30% C 2s, 26% H 1s"], [24.8, 40.5, 2, "51% C 2s, 25% H 1s"], [25.2, 15.0, 2, "85% Cl 3s"], [25.8, 14.2, 2, "78% Cl 3s"], [31.8, 68.1, 2, "64% O 2s"], [280.6, 435.5, 4, "99% C 1s", "DFT's"], [523.6, 793.8, 2, "100% O 1s", "DFT's"]], "BEB_cross_section_Å²": {"10 eV": 0.118, "12 eV": 0.358, "15 eV": 2.06, "20 eV": 5.92, "30 eV": 11.5, "50 eV": 16.0, "70 eV": 16.9, "100 eV": 16.4, "200 eV": 12.9, "500 eV": 7.49, "1000 eV": 4.52}, "its_peak": {"eV": 73, "Å²": 16.9}, "BEB_rate_coefficient_for_Maxwellian_electrons_m³_per_s": {"kT = 2 eV": 3.4e-16, "kT = 3 eV": 2.9e-15, "kT = 5 eV": 2.1e-14, "kT = 10 eV": 1.1e-13}, "agreement": "Its first level, at 8.83 eV, is 5% above ωB97M-V's vertical ionisation energy. Its peak is 12% above that on Hartree–Fock's levels, and its rate at kT = 3 eV is 18% above theirs."}, "in_ωB97M-V": {"dipole_moment_D": 2.55, "mean_polarisability_Å³": 12.6}, "atoms_in_ωB97X-D3(BJ)_Å": "Si 0.000 0.000 0.000; Cl 0.798 0.462 -1.826; Cl -0.275 1.730 1.090; C -2.175 -1.621 1.865; C -2.532 -0.795 0.644; O -1.439 -0.702 -0.276; H -3.048 -1.727 2.514; H -1.381 -1.140 2.442; H -1.838 -2.617 1.569; H -3.350 -1.255 0.087; H -2.837 0.215 0.933", "run_times": ["ωB97X-D3(BJ) relaxations of a neutral species, with its vibrations, and its single points in four functionals and with spin–orbit coupling, and its ions at that structure, its Hartree–Fock orbitals and its dipole in small fields, in PySCF (11 atoms): 636 s on 8 vCPUs (AMD EPYC).", "ωB97X-D3(BJ) single points of a neutral and its cation, with the neutral's Hartree–Fock orbitals and G0W0 levels, in PySCF (11 atoms): 129 s on 4 vCPUs (Intel Xeon)."]}